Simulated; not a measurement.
{"formula": "ThIr5", "space_group": "P6/mmm", "property": "Raman spectrum", "method": {"name": "harmonic modes at Γ, from force constants by perturbation theory in r²SCAN", "program": "The DFT code, with our own scripts for the modes and their symmetries", "known_error": "In our tests on 8 metals, half of 23 measured Raman lines were met within 2.1%, but three were 13 to 15% off."}, "notes": ["The lines' areas aren't calculated.", "The k-points can move a metal's low modes far: in our tests a denser mesh raised one by half in one metal, and made a large imaginary one real in another.", "The vibrations are calculated without spin–orbit coupling, which can shift them with such heavy atoms."], "caution": "Some of these results are doubtful; see the notes after them.", "structure": {"cell": {"a": 5.298, "c": 4.349}, "sites": [["Th", "1a", 0, 0, 0], ["Ir", "2c", "1/3", "2/3", 0], ["Ir", "3g", 0.5, 0, 0.5]], "relaxed_in": "r²SCAN", "starting_structure": "a measured one from the Crystallography Open Database"}, "values": {"lines_allowed_by_symmetry": 1, "strongest_line_cm-1": 84, "strongest_line_percent_of_area": null, "strongest_line_efficiency_1e-9_per_cm_per_sr": null, "total_efficiency_1e-9_per_cm_per_sr": null, "lines": [{"frequency_cm-1": 84, "symmetry": "E2g", "kinetic_energy_and_motion": "Ir 100%"}], "optical_modes_by_where_symmetry_allows_them": {"Raman": "E2g", "infrared": "2A2u + 3E1u", "neither Raman nor infrared": "B1g + B1u + B2u + E2u"}}, "ground_state": {"method": "r²SCAN", "program": "dft", "energy_above_hull_meV_per_atom": 30, "magnetic_order": "none"}, "notes_on_the_results": {"notes": ["In r²SCAN the crystal has no gap, so any laser would be in resonance.", "The lowest frequency is too near zero to tell whether the crystal would distort, since for such a vibration a real one under 20 cm⁻¹ can't be told from an imaginary one.", "Its harmonic spectrum, by frozen waves, has a mode of 70i cm⁻¹ at A, so the crystal may distort at 0 K, and all of this is for the undistorted structure."]}, "run_times": {"this_property": ["r²SCAN DFPT Γ-point phonons with their ground state (6 atoms, 1,200 k-points): 7.7 min on 16 vCPUs (Intel Xeon)."]}}